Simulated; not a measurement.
{"formula": "Mg2GeSe4", "space_group": "Pnma", "property": "an insulator's band gap by Slater's half-occupation idea, a semilocal stand-in for GW", "method": {"name": "the DFT-1/2 method, starting from the crystal as relaxed in r²SCAN", "program": "VASP 6.6.1; Quantum ESPRESSO 7.5 for the free atoms' tabulated potentials", "run_in": "PBEsol-1/2", "in_general": "Ferreira, Marques and Teles's method (2008) adds to PBEsol the change in an atom's potential on losing half an electron, cut off to give the widest gap. It is self-consistent, without spin–orbit coupling. Against Tran and Blaha's measured gaps (2017), ours average 0.3 eV too wide for 32 semiconductors (at worst 1.0), and too narrow for five wide-gap oxides (0.5), seven wide-gap halides (1.0), and copper(I) oxide and halides (0.9). Quantum ESPRESSO's atomic code gives that change in the potential, and VASP the levels. Our own scripts trim the change, add it to the PAW data, choose the shells and radii, and find the band edges.", "caveats": ["Its base functional and its rule for d shells were kept here partly because the alternatives overshot measured gaps further, and this crystal may have been among those compared."]}, "structure": {"cell": {"a": 13.503, "b": 7.856, "c": 6.341}, "sites": [["Mg", "4a", 0, 0, 0], ["Mg", "4c", 0.2312, 0.25, 0.4968], ["Ge", "4c", 0.4116, 0.25, 0.9108], ["Se", "4c", 0.0709, 0.25, 0.748], ["Se", "4c", 0.4073, 0.25, 0.2787], ["Se", "8d", 0.168, 0.5157, 0.2458]], "relaxed_in": "r²SCAN", "starting_structure": "a calculated one from the Materials Project"}, "values": {"band_gap_in_PBEsol-1/2_in_eV": 2.31, "excess_of_the_least_direct_gap_over_the_band_gap_in_PBEsol-1/2_in_eV": 0.15}, "notes_on_the_results": {"notes": ["Band gap in PBEsol-1/2, by VASP, on the structure that r²SCAN gave: 2.31 eV, indirect, from Γ to a point near k = (0, 0, 0.33). The least direct gap is 2.46 eV, at a point near k = (0, 0, 0.3). Here k is in the reciprocal axes of the conventional cell.", "In plain PBEsol, the valence top's projection on the atoms' orbitals is 97% Se p. Half an electron was taken from Se 4p.", "The radius was scanned on a coarser k-mesh, where plain PBEsol gives a gap of 1.43 eV. With Se 4p's potential cut off at 1.66, 1.94 and 2.27 Å, the gap is 2.21, 2.30 and 2.13 eV, so 1.90 Å was taken, at the peak of a curve through those.", "With the correction, the projection is 98% Se p at the valence top, and 48% Se p and 40% Ge s at the conduction bottom.", "Band gap in r²SCAN itself, by our DFT code in the ground state: 1.87 eV, indirect, from Γ to a point near k = (0, 0, 0.33)."]}, "run_times": {"this_calculation": ["VASP, PBEsol-1/2 ground state and band-edge search, with the coarser runs that choose the correction (28 atoms, 18 k-points): 13 min on 16 vCPUs (Intel Xeon)."]}}